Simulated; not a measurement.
{"formula": "Rb2In2B2P4O16(OH)2", "space_group": "P-1", "property": "Bader charges", "method": {"name": "r²SCAN, with Bader's analysis of the density", "program": "our DFT code", "known_error": "In our tests on over 100 crystals, our DFT code's and VASP's mean charges of an element differed by 0.01 e in the median, and by about 0.3 e at most, in perchlorates, where our DFT code's match a calculation with all the electrons."}, "notes": ["Sites are numbered by element in the order of the structure's list, and are given only where an element's atoms differ by 0.05 e or more.", "A Bader charge is not an oxidation state: in a salt it's usually smaller, and in an alloy it also counts how the atoms share the space.", "Our own script averages the atoms' charges, and gives any maximum of the density on a bond between two like atoms of a non-metal or metalloid to those atoms.", "The remaining notes are on the crystal's structure and ground state.", "The gap in r²SCAN is typically 20 to 30% too narrow, by our tests."], "structure": {"cell": {"a": 5.342, "b": 8.405, "c": 8.461, "alpha": 87.72, "beta": 80.11, "gamma": 86.92}, "sites": [["Rb", "2i", 0.2232, 0.3288, 0.1173], ["In", "2i", 0.2192, 0.8116, 0.2055], ["H", "2i", 0.0961, 0.8771, 0.5284], ["B", "2i", 0.3912, 0.7278, 0.5632], ["P", "2i", 0.284, 0.9345, 0.8092], ["P", "2i", 0.3087, 0.4186, 0.6943], ["O", "2i", 0.0363, 0.9844, 0.7453], ["O", "2i", 0.0633, 0.3602, 0.7906], ["O", "2i", 0.2197, 0.808, 0.4628], ["O", "2i", 0.2248, 0.818, 0.9532], ["O", "2i", 0.2508, 0.5979, 0.6566], ["O", "2i", 0.3729, 0.3304, 0.5334], ["O", "2i", 0.4264, 0.075, 0.8469], ["O", "2i", 0.4617, 0.841, 0.6728], ["O", "2i", 0.4697, 0.5991, 0.2132]], "relaxed_in": "r²SCAN", "starting_structure": "a measured one from the Crystallography Open Database"}, "values": {"mean_charges_e": {"Rb": 0.9, "In": 2.14, "H": 0.62, "B": 2.46, "P": 3.89, "O": -1.54}, "charges_of_unlike_sites_e": {"O1": -1.52, "O2": -1.54, "O3": -1.39, "O4": -1.53, "O5": -1.62, "O6": -1.62, "O7": -1.54, "O8": -1.61, "O9": -1.53}, "mean_basin_volumes_Å3": {"Rb": 24.8, "In": 11.5, "H": 2.5, "B": 1.1, "P": 2.8, "O": 15.6}}, "ground_state": {"method": "r²SCAN", "program": "our DFT code", "energy_above_hull_meV_per_atom": 0, "magnetic_order": "none"}, "run_times": {"this_property": ["Our DFT code, r²SCAN single point with Bader charges (30 atoms, 112 k-points): 28 s on 16 vCPUs (AMD EPYC)."]}}